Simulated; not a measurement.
{"formula": "Ti6MnAl3", "space_group": "P2_1/m", "property": "altermagnetism and spin splitting", "method": {"name": "r²SCAN", "program": "dft", "known_error": "Its classing of a given order agreed with a second analysis for all 137 antiferromagnets in our tests, so it is as sure as the calculated order and structure."}, "notes": ["These values belong to the calculated collinear order, which may well not be the real one, and another order would have others.", "The remaining notes are on the crystal's structure and ground state.", "r²SCAN can give a metal moments that are too large, or that the real one lacks, and can choose the wrong order."], "values": {"is_altermagnet": false, "largest_spin_moment_within_a_sphere_μB": 3.56}, "structure": {"cell": {"a": 7.683, "b": 4.607, "c": 10.143, "beta": 114.66}, "sites": [["Ti", "2e", 0.0422, 0.25, 0.4333], ["Ti", "2e", 0.2507, 0.25, 0.0366], ["Ti", "2e", 0.3469, 0.25, 0.3449], ["Ti", "2e", 0.4326, 0.25, 0.6375], ["Ti", "2e", 0.6388, 0.25, 0.2271], ["Ti", "2e", 0.8387, 0.25, 0.8335], ["Mn", "2e", 0.5361, 0.25, 0.9323], ["Al", "2e", 0.1333, 0.25, 0.7368], ["Al", "2e", 0.7357, 0.25, 0.5324], ["Al", "2e", 0.9367, 0.25, 0.1327]], "relaxed_in": "r²SCAN", "starting_structure": "a calculated one from the Alexandria database"}, "ground_state": {"method": "r²SCAN", "program": "dft", "energy_above_hull_meV_per_atom": 62, "magnetic_order": "antiferromagnetic"}, "notes_on_the_results": {"notes": ["In the calculated order, spins are parallel out to 4.61 Å, and opposed in all of the Mn–Mn pairs at 7.06 Å and in none at 7.11 Å. The real crystal's pattern can be another.", "It isn't an altermagnet, since a translation takes one spin's atoms to the other's, which makes the two spins' bands the same at every k-point. None of the orders that were searched is one."]}}